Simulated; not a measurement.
{"formula": "CuTaO3", "space_group": "C2/m", "property": "lattice thermal conductivity", "of": {"temperature_K": 600}, "method": {"name": "the phonons' Boltzmann equation with three-phonon, four-phonon and isotope scattering, and wave-like tunnelling between branches, on forces from r²SCAN", "program": "The DFT code, phono3py 4.13 and FourPhonon 1.3, with our own scripts for the force constants", "known_error": "In our test of r²SCAN near 300 K on 7 crystals with such strongly damped phonons, it was typically a factor of 1.4 from the measured value, and mostly too low."}, "notes": ["The crystal is taken as perfectly ordered, and any mixing of its elements on one kind of site, as in a solid solution, would usually lower the conductivity, and greatly if their masses differ widely.", "The conductivity is a mean over directions, for the perfect lattice as it is at 0 K, whether or not that survives to this temperature.", "The force constants were fitted to the forces in 70 randomly displaced supercells, with Born charges found by perturbation theory with r²SCAN.", "The strongest bonds set the cubic forces' share, which says little of a loosely held atom.", "The carriers' medians are weighted by the heat that each mode carries, and that of the free path needn't be the product of the other two. These medians follow whichever modes still carry the heat, so more scattering can raise them.", "The carriers' speed along a direction is only its part that way, and the figures that name no direction are of the mean.", "Branches are counted from the lowest at each wavevector.", "The phonons' mesh has 350 wavevectors, and a listed mode's share of the heat is that of all its equivalent wavevectors together. The modes nearest Γ also stand for the longer waves that the mesh misses, so their shares, and those of the lowest frequencies, depend on the mesh. The four-phonon rates are sampled at random, so the lifetime and share of a mode that is scattered mostly that way can be far off.", "Tunnelling between branches is in the conductivity, and is left out of the shares of the heat and of the medians.", "The grains' walls are taken to scatter every phonon. The values by axis within one grain have the bulk crystal's tunnelling.", "An element's sites are numbered in the order in which the structure lists them.", "Wavevectors q are in the reciprocal axes of the conventional cell.", "The values leave out spin–orbit coupling.", "The remaining notes are on the crystal's structure and ground state.", "r²SCAN binds monovalent Cu in oxides too weakly against divalent Cu and the metal, by about 0.1 eV for each Cu atom in our test against measurement. So it makes Cu₂O unstable against CuO and Cu, though the real one is stable.", "r²SCAN puts Cu's and Ag's filled d levels too high, so such a compound's gap is typically 0.8 to 1.5 eV too narrow, and can close."], "caution": "Some of these results are doubtful; see the notes after them.", "values": {"conductivity_W_per_m_K": 1.6, "conductivity_by_axis_W_per_m_K": {"a": 1.8, "b": 1.4, "c": 1.7}, "principal_conductivities_W_per_m_K": [0.98, 1.4, 2.5], "isotopically_pure_conductivity_W_per_m_K": 1.6, "conductivity_in_100_nm_grains_W_per_m_K": 1.4, "conductivity_by_axis_within_one_100_nm_grain_W_per_m_K": {"a": 1.5, "b": 1.2, "c": 1.4}, "frequency_below_which_heat_is_carried_in_100_nm_grains_cm-1": {"50%": 40, "90%": 256}, "percent_of_heat_by_the_lowest_three_branches_in_100_nm_grains": 68, "lattice_thermal_diffusivity_mm2_per_s": 0.58, "isochoric_heat_capacity_MJ_per_m3_K": 2.79, "heat_carriers": {"median_free_path_nm": 16, "median_speed_km_per_s": 2.2, "median_lifetime_ps": 7.2, "percent_of_heat_capacity_that_carries_half_the_heat": 0.5}, "heat_carriers_along_the_best_direction": {"median_speed_km_per_s": 2.1, "median_lifetime_ps": 9.4, "percent_of_heat_capacity_that_carries_half_the_heat": 0.22}, "heat_carriers_along_the_worst_direction": {"median_speed_km_per_s": 1.1, "median_lifetime_ps": 5.9, "percent_of_heat_capacity_that_carries_half_the_heat": 0.45}, "frequency_below_which_heat_is_carried_cm-1": {"50%": 35, "90%": 218}, "percent_of_heat_by_frequency_cm-1": {"0 to 50": 69, "50 to 100": 12, "100 to 150": 4, "150 to 200": 3, "200 to 250": 3, "250 to 300": 2, "300 to 350": 1, "over 350": 5}, "percent_of_heat_by_branch": {"1": 19, "2": 40, "3": 16, "4": 5, "5": 0, "6": 0, "7 to 60": 19}, "modes_that_carry_the_most_heat": [{"branch": 2, "at": "q = (1/5, 0, 0)", "equivalent_wavevectors": 2, "frequency_cm-1": 16, "speed_km_per_s": 3.0, "lifetime_ps": 67, "percent_of_heat": 7.8}, {"branch": 2, "at": "q = (1/5, 1/5, 0)", "equivalent_wavevectors": 4, "frequency_cm-1": 22, "speed_km_per_s": 2.2, "lifetime_ps": 28, "percent_of_heat": 3.3}, {"branch": 3, "at": "q = (1/5, 0, 0)", "equivalent_wavevectors": 2, "frequency_cm-1": 30, "speed_km_per_s": 4.7, "lifetime_ps": 11, "percent_of_heat": 3.3}, {"branch": 2, "at": "q = (1/5, 1/5, 1/7)", "equivalent_wavevectors": 4, "frequency_cm-1": 28, "speed_km_per_s": 3.1, "lifetime_ps": 14, "percent_of_heat": 3.0}, {"branch": 1, "at": "q = (1/5, 1/5, 0)", "equivalent_wavevectors": 4, "frequency_cm-1": 20, "speed_km_per_s": 2.2, "lifetime_ps": 22, "percent_of_heat": 2.6}, {"branch": 2, "at": "q = (1/5, 0, 1/7)", "equivalent_wavevectors": 2, "frequency_cm-1": 24, "speed_km_per_s": 4.4, "lifetime_ps": 11, "percent_of_heat": 2.4}, {"branch": 3, "at": "q = (0, 1/5, 0)", "equivalent_wavevectors": 2, "frequency_cm-1": 31, "speed_km_per_s": 3.5, "lifetime_ps": 10, "percent_of_heat": 2.0}, {"branch": 3, "at": "q = (0, 0, 1/7)", "equivalent_wavevectors": 2, "frequency_cm-1": 38, "speed_km_per_s": 5.8, "lifetime_ps": 4.4, "percent_of_heat": 2.0}], "heat_capacity_weighted_anharmonic_linewidth_percent_of_frequency": 7.4, "that_linewidth_without_four_phonon_scattering_percent": 4.5, "cubic_forces_at_classical_thermal_displacements_percent_of_harmonic": 23, "four_phonon_percent_of_heat_carrying_phonons_scattering": 29, "tunnelling_percent_of_conductivity": 31}, "structure": {"cell": {"a": 9.523, "b": 8.534, "c": 6.762, "beta": 90.21}, "sites": [["Cu", "4g", 0, 0.1542, 0], ["Cu", "4i", 0.2187, 0, 0.2034], ["Ta", "4h", 0, 0.2005, 0.5], ["Ta", "4i", 0.252, 0, 0.7294], ["O", "4i", 0.1287, 0, 0.4431], ["O", "4i", 0.3185, 0, 0.9793], ["O", "8j", 0.0958, 0.1631, 0.7588], ["O", "8j", 0.1312, 0.3386, 0.3915]], "relaxed_in": "r²SCAN", "starting_structure": "a calculated one from the Materials Project"}, "ground_state": {"method": "r²SCAN", "program": "dft", "energy_above_hull_meV_per_atom": 42, "magnetic_order": "none"}, "notes_on_the_results": {"notes": ["The direction of the lowest principal value lies 43° from c.", "The conductivity would be 35% higher without four-phonon scattering, and unchanged in the relaxation-time approximation.", "Our own correction for the longest sound waves, which phono3py's mesh samples poorly, gives 12% of the conductivity.", "Tunnelling isn't calculated again for the mean values without four-phonon scattering, with one isotope of each element and in grains, but is held at 0.49 W/(m K).", "By the fitted force constants, the lowest optical mode at Γ is 47 cm⁻¹, with 79% of its kinetic energy on Ta (43% on Ta2 and 36% on Ta1), 11% on Cu and 10% on O; and the lowest mode of the waves that double the cell, at q = (1, 0, 1/2), is 27 cm⁻¹, with 49% of its kinetic energy on Ta (25% on Ta2 and 24% on Ta1), 29% on Cu (15% on Cu1 and 15% on Cu2) and 22% on O (14% on O2). Under 40 cm⁻¹ the fit can be off by tens of cm⁻¹, and can hide a weak instability.", "At 600 K its phonons are strongly damped. Heat then also shifts their frequencies, which is left out, and can change the value by a third or more.", "A separate calculation of its harmonic spectrum, by frozen waves, found no imaginary mode at its own wavevectors.", "The remaining notes are on the crystal's structure and ground state.", "Learned potentials relaxed some other structures of this formula and put them higher, and DFT didn't calculate them, so one may still be lower."]}, "run_times": {"this_property": ["Drawing of randomly displaced supercells: 2 s on 4 vCPUs (Intel Xeon).", "r²SCAN single point, 74 runs: from 12 s (60 atoms, 2×2×2 k-mesh) to 71 s (100 atoms, 18 k-points) on 16 vCPUs (AMD EPYC), summing to 36 min.", "r²SCAN DFPT permittivity and Born charges with their ground state (20 atoms, 60 k-points, further k-points of its own for the field's response): 22 s on 16 vCPUs (AMD EPYC).", "phono3py and FourPhonon, phonon Boltzmann transport with three-phonon scattering and randomly sampled four-phonon processes, after a fit of force constants to given forces (20 atoms, 350 three-phonon q-points): 5.4 min on 16 vCPUs (Intel Xeon).", "Together these used 11 vCPU-hours."]}}